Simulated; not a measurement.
{"formula": "C10H17N3O6", "space_group": "P-1", "property": "refractive index and optical absorption", "method": {"name": "r²SCAN+rVV10 by independent particles, moved to HSE06's gap, without excitons, local fields, phonons or spin–orbit coupling", "program": "dft", "known_error": "In our tests on three crystals of molecules or rare-gas atoms the refractive index was 6 to 9% too high, partly because their relaxed cells are denser than the measured ones."}, "notes": ["Local fields, which are strong in a molecule or a molecular ion, would lower the index most along its bonds, and can halve the birefringence, though they hardly changed a carbonate's.", "The onsets rest on HSE06's gap, which is too narrow in such crystals, and leave out excitons, which lower a real edge and so take back much of that error, or reverse it. In our two tests, that gap lay 0.3 and 0.4 eV above the measured edge of absorption.", "Coordinates of k are in the reciprocal axes of the conventional cell."], "caution": "The crystal's structure or ground state is in some doubt; see the notes after the results.", "values": {"refractive_index_at_long_wavelengths": 1.76, "electronic_permittivity": 3.12, "refractive_index_at_589_nm": 2.07, "refractive_index_at_589_nm_by_polarisation": {"at 6° from a": 1.5, "at 38° from b": 1.96, "at 25° from c": 2.75}, "birefringence_at_long_wavelengths": 0.392, "birefringence_at_589_nm": 1.252, "abbe_number": null, "onset_of_direct_absorption_at_1_per_μm_eV": 1.96, "onset_above_band_gap_eV": 0.08, "onset_of_direct_absorption_at_10_per_μm_eV": 2.63, "direct_absorption_at_589_nm_per_μm": 8.1, "efficiency_of_an_ideal_solar_cell_0.5_μm_thick_by_direct_absorption_percent": 20.1}, "structure": {"cell": {"a": 6.508, "b": 9.554, "c": 11.487, "alpha": 105.16, "beta": 105.94, "gamma": 102.13}, "sites": [["C", "2i", 0.0819, 0.2281, 0.4193], ["C", "2i", 0.1937, 0.4088, 0.9277], ["C", "2i", 0.217, 0.315, 0.0084], ["C", "2i", 0.2195, 0.8689, 0.7896], ["C", "2i", 0.2504, 0.6861, 0.6058], ["C", "2i", 0.2547, 0.5678, 0.9791], ["C", "2i", 0.278, 0.9452, 0.6118], ["C", "2i", 0.2988, 0.3992, 0.1433], ["C", "2i", 0.3336, 0.644, 0.1096], ["C", "2i", 0.3508, 0.5544, 0.1887], ["H", "2i", 0.1146, 0.257, 0.5222], ["H", "2i", 0.1422, 0.1335, 0.3832], ["H", "2i", 0.1605, 0.3267, 0.3987], ["H", "2i", 0.1103, 0.9594, 0.1361], ["H", "2i", 0.1208, 0.7793, 0.812], ["H", "2i", 0.185, 0.598, 0.6414], ["H", "2i", 0.1747, 0.9727, 0.8188], ["H", "2i", 0.2166, 0.0868, 0.0935], ["H", "2i", 0.1942, 0.645, 0.5013], ["H", "2i", 0.2375, 0.6302, 0.9128], ["H", "2i", 0.2136, 0.0398, 0.6406], ["H", "2i", 0.2407, 0.9051, 0.5082], ["H", "2i", 0.3147, 0.3356, 0.2088], ["H", "2i", 0.3988, 0.8907, 0.8353], ["H", "2i", 0.3787, 0.7666, 0.1493], ["H", "2i", 0.4326, 0.7266, 0.646], ["H", "2i", 0.4573, 0.9773, 0.6635], ["O", "2i", 0.0564, 0.2025, 0.7399], ["O", "2i", 0.0675, 0.4252, 0.7254], ["O", "2i", 0.1701, 0.1718, 0.9701], ["O", "2i", 0.2452, 0.0451, 0.1639], ["O", "2i", 0.4595, 0.5515, 0.3973], ["O", "2i", 0.4499, 0.7658, 0.37], ["N", "2i", 0.102, 0.3414, 0.791], ["N", "2i", 0.1658, 0.8176, 0.6472], ["N", "2i", 0.4255, 0.6291, 0.3285]], "relaxed_in": "r²SCAN+rVV10", "starting_structure": "a measured one from the Crystallography Open Database"}, "ground_state": {"method": "r²SCAN+rVV10", "program": "dft", "energy_above_hull_meV_per_atom": 366, "magnetic_order": "none"}, "notes_on_the_results": {"notes": ["Every transition is moved up by 0.65 eV, which makes the least direct gap 1.89 eV, as in HSE06. That is also its band gap, to within 0.02 eV.", "The transition across r²SCAN+rVV10's least direct gap, at the zone-boundary point k = (0, 0, 0.5), is forbidden or nearly so: its Kane energy 2|p|²/m is under 0.01 eV. The first transition at that point whose mean Kane energy is 1 eV or more lies 3.03 eV higher.", "Some polarisation reaches 1 per μm at 1.92 eV, and each has done so by 3.68 eV. But they don't all reach it at once until 4.84 eV.", "Up to 9 eV, the mean ε₂, smoothed by 0.1 eV, has 9 peaks, of which the lowest in energy and the most prominent are 1.3 at 2.2 eV, 2.5 at 4.1 eV, 2.9 at 5.7 eV and 1.9 at 6.9 eV.", "Light of 589 nm lies above the direct gap, so the index there is the real part of a complex one, which we haven't tested and which can change fast with the wavelength. The mean index doesn't rise from 656 nm to 486, where it is 1.95 and 1.94, so it has no Abbe number.", "The mean indices, the absorption, its onsets and the efficiency are from n and k averaged over the three principal polarisations, whose permittivities are the eigenvalues of the complex tensor. The electronic permittivity is the mean of those eigenvalues in the static limit, and so needn't be the mean index squared. At 589 nm the three polarisations have indices of 1.50, 1.96 and 2.75, and coefficients 4πk/λ of 3.3, 0.05 and 21 per μm. The onsets that are given for single polarisations are for linear ones, which needn't be these. Where the polarisations differ much, a real film or powder can be far from their mean, depending on its grains' size and orientation.", "Sunlight (AM1.5G) offers 17.4 mA/cm² above the band gap of 1.88 eV, of which a film 500 nm thick on a mirror, with no reflection at its front, absorbs 13.9. With only the radiative loss of a perfect absorber with that gap, a film's efficiency would be 20.1%.", "The remaining notes are on the crystal's structure and ground state.", "Its volume ends 8% smaller than in the measured structure from which it began. The calculation leaves out thermal and zero-point expansion.", "In our tests on crystals of molecules, so narrow a gap in r²SCAN+rVV10 was typically 25 to 40% narrower than HSE06's, which may itself be too narrow."]}, "run_times": {"this_property": ["HSE06 single point with band energies (72 atoms, 18 k-points, bands at 6 k-points): 47 s on 32 vCPUs (Intel Xeon).", "r²SCAN+rVV10 single point with independent-particle optics (72 atoms, 36 k-points, 18-point k-mesh for the optics, 270 bands, k·p interpolation between the k-points): 71 s on 16 vCPUs (Intel Xeon).", "r²SCAN+rVV10 single point with independent-particle optics (72 atoms, 36 k-points, 1 k-point for the optics, 85 empty bands): 27 s on 16 vCPUs (AMD EPYC).", "Together these used 51 vCPU-minutes."]}}